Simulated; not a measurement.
{"formula": "RuMo2Se4", "space_group": "P-1", "property": "doping limits", "method": {"name": "r²SCAN supercells of the charged native defects, at one k-point, corrected for their size, and set against HSE06's band edges", "program": "VASP 6.6.1, with our DFT code for the band edges and the permittivity, and pydefect 0.10.1 for the correction", "known_error": "Where two crystals' limits differed by 0.75 eV or more, the one with the lower value had reached the higher measured carrier density in 26 of 26 p-type pairs, mostly against three oxides, and 36 of 47 n-type ones, and in wide gaps the limits can be too hopeful by 0.7 eV or more."}, "notes": ["A limit is the Fermi level at which the first of these native defects costs nothing, and says nothing of whether a dopant dissolves or is shallow."], "values": {"host_band_gap_eV": 0.91, "p_type_limit_above_valence_band_eV": -0.55, "n_type_limit_below_conduction_band_eV": -0.27, "growth_for_these_limits": "the best for each doping"}, "structure": {"cell": {"a": 6.705, "b": 6.709, "c": 6.814, "alpha": 92.14, "beta": 94.38, "gamma": 94.02}, "sites": [["Ru", "2i", 0.0504, 0.4108, 0.238], ["Mo", "2i", 0.0845, 0.7625, 0.448], ["Mo", "2i", 0.2633, 0.4589, 0.5906], ["Se", "2i", 0.1222, 0.285, 0.8825], ["Se", "2i", 0.2304, 0.1311, 0.3809], ["Se", "2i", 0.2769, 0.7873, 0.7835], ["Se", "2i", 0.3705, 0.6265, 0.2716]], "relaxed_in": "r²SCAN", "starting_structure": "a calculated one from the Materials Project"}, "ground_state": {"method": "r²SCAN", "program": "our DFT code", "energy_above_hull_meV_per_atom": 0, "magnetic_order": "none"}, "notes_on_the_results": {"notes": ["The limits are from vacancies of Ru, Mo and Se; interstitial Ru, Mo and Se; the antisites Ru on Mo, Ru on Se, Mo on Ru, Mo on Se, Se on Ru and Se on Mo. Of the sites of Se, only three were calculated. Net charges are in brackets, with any spin. The elements' usual charges are no guide here, so each is taken with its electrons paired at growing charges of both signs, up to one that is too great for it, and beyond 4 only as far as its ions' full charges lead. Unpaired electrons are tried where one of those states has a level for them. A listed state needn't be the defect's stable one anywhere in the gap, and at a high charge may include carriers that the host traps beside it. A defect that rebuilds its bonds in a way that wasn't calculated may cost less, which would make a limit too hopeful. The supercell has 56 atoms, and its images lie 10.9 Å apart. There, at one mean-value k-point, away from Γ, VASP relaxed 225 defect structures with PBEsol, and then, with r²SCAN, each defect's best at each charge that it held. A relaxation stops, often at its first step in the second functional, once it is predicted to gain under 4 meV more in the first or 8 meV in the second, and that gain is counted. One that runs out of steps may have up to 50 meV left. The size correction (after Kumagai and Oba) uses a static permittivity of 13.6 to 18.0 by axis.", "Aligned by the mean electrostatic potential, HSE06's valence-band top lies 0.16 eV below r²SCAN's, and its conduction-band bottom 0.16 eV above r²SCAN's, whose gap is 0.59 eV with the supercell's settings. The chemical potentials are bounded by the crystal's competing phases, calculated in our DFT code with r²SCAN at 0 K. Any lower form of its own formula is ignored.", "p-type limit: −0.55 eV, counted from the valence-band top into the gap, and so inside the band. Only with the Fermi level there would Ru on Mo (2+) cost nothing. This is in the growth that favours p-type doping most, with chemical potentials, counted from the elements at 0 K, of −0.23 eV for Ru, 0.00 eV for Mo and −1.12 eV for Se, in equilibrium with elemental Mo and solid MoSe₂ from the Materials Project.", "In that growth, with the Fermi level at the valence-band top, the formation energies, in the order in which the donors would pin it, are 1.11 eV for Ru on Mo (2+), 1.83 eV for interstitial Mo (3+, spin 3/2), 1.69 eV for interstitial Mo (2+, spin 1), 3.98 eV for interstitial Mo (4+), 4.09 eV for interstitial Ru (4+), 2.14 eV for interstitial Ru (2+), 5.32 eV for interstitial Se (4+), 1.42 eV for Ru on Mo (+, spin 1/2), 3.45 eV for interstitial Se (2+), 3.54 eV for Mo on Se (2+), 1.77 eV for the Se vacancy (+, spin 1/2), 4.25 eV for Ru on Se (2+), 4.38 eV for the Mo vacancy (2+), 2.30 eV for interstitial Ru (+, spin 1/2), 2.43 eV for interstitial Mo (+, spin 1/2), 5.87 eV for Se on Mo (2+), 3.10 eV for interstitial Se (+, spin 1/2), 3.38 eV for Ru on Se (+, spin 1/2), 3.75 eV for Mo on Se (+, spin 1/2), 4.10 eV for the Mo vacancy (+, spin 1/2) and 5.64 eV for Se on Mo (+, spin 1/2). Where a defect costs more at a greater charge, by these energies it never takes that charge with the Fermi level in the gap. Ru on Mo (2+) has 5 Se at 2.47 to 2.64 Å, 2 Ru at 2.64 to 2.67 Å and 2 Mo at 2.66 Å, where Mo had 5 Se at 2.52 to 2.67 Å, 2 Mo at 2.62 to 2.67 Å and 2 Ru at 2.67 to 2.70 Å.", "n-type limit: −0.27 eV, counted from the conduction-band bottom into the gap, and so inside the band. Only with the Fermi level there would Mo on Ru (2−) cost nothing. By HSE06's edges that is too near the edge to tell whether n-type doping is hindered. This is in the growth that favours n-type doping most, with chemical potentials, counted from the elements at 0 K, of 0.00 eV for Ru, −0.79 eV for Mo and −0.79 eV for Se, in equilibrium with elemental Ru and solid RuSe₂ from the Materials Project.", "In that growth, with the Fermi level at the conduction-band bottom, the formation energies, in the order in which the acceptors would pin it, are 0.55 eV for Mo on Ru (2−), 2.16 eV for the Mo vacancy (3−, spin 1/2), 0.79 eV for Mo on Ru (−, spin 1/2), 1.76 eV for Ru on Mo (2−), 1.82 eV for the Mo vacancy (2−), 1.11 eV for Ru on Mo (−, spin 1/2), 2.27 eV for the Ru vacancy (2−), 2.74 eV for the Se vacancy (2−), 5.60 eV for Se on Mo (4−), 3.61 eV for interstitial Ru (2−), 3.67 eV for Ru on Se (2−), 3.73 eV for Se on Mo (2−), 4.09 eV for Se on Ru (2−), 2.18 eV for the Mo vacancy (−, spin 1/2), 2.30 eV for the Se vacancy (−, spin 1/2), 2.39 eV for the Ru vacancy (−, spin 1/2), 4.98 eV for Mo on Se (2−, spin 1), 3.02 eV for interstitial Ru (−, spin 1/2), 3.25 eV for Ru on Se (−, spin 1/2), 3.85 eV for Se on Mo (−, spin 1/2), 4.27 eV for Se on Ru (−, spin 1/2) and 4.63 eV for Mo on Se (−, spin 1/2). Where a defect costs more at a greater charge, by these energies it never takes that charge with the Fermi level in the gap. Mo on Ru (2−) has 5 Se at 2.54 to 2.67 Å and 4 Mo at 2.64 to 2.71 Å, where Ru had 5 Se at 2.48 to 2.63 Å and 4 Mo at 2.66 to 2.70 Å.", "The Ru vacancy (2+), the Ru vacancy (+), the Mo vacancy (4+), the Mo vacancy (3+), the Se vacancy (2+), interstitial Ru (3+), interstitial Mo (6+), interstitial Mo (5+), interstitial Se (3+), Ru on Mo (4+), Ru on Mo (3+), Ru on Se (4+), Ru on Se (3+), Mo on Ru (2+), Mo on Ru (+), Mo on Se (4+), Mo on Se (3+), Se on Ru (2+), Se on Ru (+), Se on Mo (4+) and Se on Mo (3+) are left out, since each doesn't hold that charge here, and takes electrons from the valence band or from distant atoms. The Ru vacancy (4−), the Ru vacancy (3−), the Mo vacancy (4−), the Se vacancy (4−), the Se vacancy (3−), interstitial Ru (4−), interstitial Ru (3−), interstitial Mo (2−), interstitial Mo (4−), interstitial Mo (−), interstitial Mo (3−), interstitial Se (2−), interstitial Se (−), Ru on Mo (4−), Ru on Mo (3−), Ru on Se (4−), Ru on Se (3−), Mo on Ru (4−), Mo on Ru (3−), Mo on Se (4−), Mo on Se (3−), Se on Ru (4−), Se on Ru (3−), Se on Mo (6−), Se on Mo (3−) and Se on Mo (5−) are left out, since each doesn't hold that charge here, and gives electrons to the conduction band or to distant atoms. Whether a defect holds a charge was tested only in PBEsol or r²SCAN, so a state that is left out might be held with the Fermi level between r²SCAN's band edge and HSE06's. Both limits lie beyond r²SCAN's own band edges, so such a state could pin the Fermi level sooner. A hole or an electron in a wide orbital that is made of a band's own states is taken to move with that band's edge from r²SCAN to HSE06. The formation energies above include that change, which is 0.66 eV for the Mo vacancy (2+), 0.49 eV for the Mo vacancy (+, spin 1/2), 0.16 eV for the Se vacancy (+, spin 1/2), 0.66 eV for interstitial Ru (4+), 0.66 eV for interstitial Mo (4+), 0.16 eV for interstitial Mo (3+, spin 3/2), 0.16 eV for interstitial Mo (+, spin 1/2), 0.33 eV for interstitial Se (4+), 0.16 eV for interstitial Se (+, spin 1/2), 0.33 eV for Ru on Se (2+), 0.16 eV for Ru on Se (+, spin 1/2), 0.16 eV for Mo on Se (+, spin 1/2), 0.33 eV for Se on Mo (2+), 0.16 eV for Se on Mo (+, spin 1/2), 0.32 eV for the Se vacancy (2−), 0.16 eV for the Se vacancy (−, spin 1/2), 0.64 eV for interstitial Ru (2−), 0.32 eV for interstitial Ru (−, spin 1/2), 0.64 eV for Ru on Mo (2−), 0.16 eV for Ru on Mo (−, spin 1/2), 0.16 eV for Mo on Se (2−, spin 1) and 0.32 eV for Se on Mo (4−).", "The remaining notes are on the crystal's structure and ground state.", "At its size, the gap in r²SCAN is typically 20 to 40% too narrow, by our tests, and can be under half the real one."]}, "run_times": {"this_property": ["Our DFT code, r²SCAN single point (14 atoms, 36 k-points): 13 s on 4 vCPUs (AMD EPYC).", "Our DFT code, HSE06 single point with band energies (14 atoms, 48 k-points, bands at 1 k-point): 6.0 min on 16 vCPUs (AMD EPYC).", "Our DFT code, HSE06 single point (14 atoms, 48 k-points): 3.4 min on 16 vCPUs (Intel Xeon).", "Our DFT code, r²SCAN single point with band energies (14 atoms, 72 k-points, bands at 4 k-points): 12 s on 16 vCPUs (Intel Xeon).", "Our DFT code, r²SCAN DFPT Γ-point phonons, permittivity and Born charges with their ground state (14 atoms, 128 k-points, further k-points of its own for the field's response): 6.6 min on 16 vCPUs (AMD EPYC).", "pydefect, finite-size charge corrections, 280 runs: 1 to 4 s each on 4 vCPUs, summing to 13 min.", "Its runs, timed or not, include those on the perfect crystal, and any on an element, but not those behind its hull of competing phases."]}}